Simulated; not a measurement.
{"formula": "La2ScInO6", "space_group": "P2_1/c", "property": "electronic permittivity and Born charges", "method": {"name": "HSE06 perturbation theory, with the ions held, on the structure from r²SCAN", "program": "dft", "known_error": "In our tests of HSE06 on 19 crystals without moments, the electronic permittivity was typically 2% from the measured one, and at worst 35% too low."}, "notes": ["The indices and the reflectance, at normal incidence, hold well below the gap and above the vibrations, and the polarisability is by Clausius and Mossotti's relation. A single permittivity is a mean over directions, and the single index and the reflectance follow from the mean electronic permittivity. The principal indices are listed lowest first, and the birefringence is their spread.", "Tensors have x along a and y in the plane of a and b, and a Born tensor is that of the atom at its site's listed position, with a row for each direction of the field. An element's sites are numbered in the structure's order.", "The structure's stability wasn't tested in HSE06.", "The remaining notes are on the crystal's structure and ground state.", "The gap in r²SCAN is typically 20 to 30% too narrow, by our tests."], "structure": {"cell": {"a": 5.706, "b": 5.872, "c": 9.969, "beta": 124.92}, "sites": [["La", "4e", 0.2638, 0.0488, 0.7507], ["Sc", "2a", 0, 0, 0], ["In", "2d", 0.5, 0, 0.5], ["O", "4e", 0.1403, 0.0385, 0.2457], ["O", "4e", 0.2536, 0.7056, 0.0574], ["O", "4e", 0.3504, 0.1971, 0.0545]], "relaxed_in": "r²SCAN", "starting_structure": "a calculated one from the Alexandria database"}, "values": {"electronic_permittivity": 4.23, "refractive_index": 2.06, "principal_refractive_indices": [2.036, 2.061, 2.073], "birefringence": 0.037, "reflectance_below_the_gap": 0.12, "electronic_polarisability_Å3_per_formula_unit": 17.0, "electronic_permittivity_tensor": [[4.3, 0, 0.01], [0, 4.25, 0], [0.01, 0, 4.15]], "born_charges_e": [{"site": "La", "mean": 4.11, "tensor": [[4.31, -0.31, 0.01], [-0.12, 4.16, -0.01], [0, -0.02, 3.85]]}, {"site": "Sc", "mean": 3.86, "tensor": [[3.89, -0.11, 0.1], [-0.13, 3.85, 0.16], [0.14, 0.1, 3.84]]}, {"site": "In", "mean": 3.44, "tensor": [[3.42, -0.09, -0.07], [-0.11, 3.45, -0.12], [-0.08, -0.07, 3.44]]}, {"site": "O1", "mean": -2.61, "tensor": [[-2.73, -0.38, 0.11], [-0.37, -2.26, -0.06], [0.12, -0.07, -2.84]]}, {"site": "O2", "mean": -2.58, "tensor": [[-2.54, 0.21, -0.07], [0.21, -2.86, 0.26], [-0.06, 0.3, -2.33]]}, {"site": "O3", "mean": -2.57, "tensor": [[-2.7, -0.21, -0.07], [-0.23, -2.69, 0.11], [-0.08, 0.17, -2.32]]}]}, "ground_state": {"method": "r²SCAN", "program": "dft", "energy_above_hull_meV_per_atom": 0, "magnetic_order": "none"}, "run_times": {"this_property": ["HSE06 single point (20 atoms, 8 k-points): 15 s on 16 vCPUs (AMD EPYC).", "HSE06 DFPT permittivity and Born charges with their ground state (20 atoms, 8 k-points, further k-points of its own for the field's response): 58 s on 16 vCPUs (AMD EPYC).", "Together these used 19 vCPU-minutes."]}}